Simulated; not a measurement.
{"formula": "LaCu2AlSn", "space_group": "P4/nmm", "property": "orbital make-up of the electronic states", "method": {"name": "r²SCAN, with Löwdin's projections of the states", "program": "our DFT code", "known_error": "In our tests on 61 crystals, our DFT code and VASP agreed within 0.05 eV on a centre and 1 point on a share nine times in ten, but another choice of orbitals often changes a share by 10 to 60% of itself, and typically moves a centre by 0.1 eV, or by 0.3 for an early metal's d and 0.7 for a metal's p."}, "notes": ["Our DFT code projects the states on free atoms' orbitals, made orthogonal by Löwdin's method, and our own script averages over energy, so counts and shares are approximate.", "A shell's centre is the mean energy of the middle 80% of its filled states, over all its element's atoms, and its marks are the means around their 10% and 90% points. Its count includes its share of the bonds, so a formally empty shell has one too.", "Energies are from the Fermi level, and states are counted down to −12 eV, or −17 for La 5d, Al 3p, Sn 5s and Sn 5p. A shell may have gaps between its marks, so its centre is a mean and needn't be a level. Weight in a distant band can pull a mark far out, and the centre too.", "Densities of states are of both spins, and are converged to about 5%, except beside narrow peaks and in dips. Those at the Fermi level are averaged over about 0.1 eV, so beside a steep edge they take in its tail.", "The rest of the states lies in shells that aren't named, such as most elements' outer s, or in no orbital, as between the atoms. Most metals' empty p shells aren't projected on, so their neighbours' counts and shares take in part of that weight.", "The d shell of La is wide enough to take in part of the neighbours' states, so its weight in the filled states and at the Fermi level can be too high.", "The f shell of La is empty in the free atom, so its count is mixed in from other states, and its weight in the filled states and at the Fermi level depends much on the projection.", "These states are calculated without spin–orbit coupling, which would split Sn 5p."], "structure": {"origin_choice": 2, "cell": {"a": 4.367, "c": 10.48}, "sites": [["La", "2c", 0.25, 0.25, 0.253], ["Cu", "2a", 0.75, 0.25, 0], ["Cu", "2c", 0.25, 0.25, 0.6174], ["Al", "2b", 0.75, 0.25, 0.5], ["Sn", "2c", 0.25, 0.25, 0.8644]], "relaxed_in": "r²SCAN", "starting_structure": "a calculated one from the Open Quantum Materials Database"}, "values": {"filled_shells": {"La 5d": {"electrons_per_atom": 2.3, "centre_eV": -2.14, "lower_mark_eV": -6.4, "upper_mark_eV": -0.3}, "La 4f": {"electrons_per_atom": 0.1, "centre_eV": -1.68, "lower_mark_eV": -4.5, "upper_mark_eV": -0.2}, "Cu 3d": {"electrons_per_atom": 9.7, "centre_eV": -3.29, "lower_mark_eV": -4.0, "upper_mark_eV": -2.5}, "Al 3p": {"electrons_per_atom": 2.4, "centre_eV": -2.61, "lower_mark_eV": -6.3, "upper_mark_eV": -0.5}, "Sn 5s": {"electrons_per_atom": 1.4, "centre_eV": -7.61, "lower_mark_eV": -8.9, "upper_mark_eV": -2.8}, "Sn 5p": {"electrons_per_atom": 3.1, "centre_eV": -2.57, "lower_mark_eV": -4.8, "upper_mark_eV": -0.6}}, "states_at_the_fermi_level_per_eV_per_atom": 0.4, "mean_states_per_eV_per_atom_in_ranges_from_the_fermi_level": {"−1.5 to 0 eV": 0.58, "−0.3 to 0 eV": 0.43, "0 to 0.3 eV": 0.39, "0 to 1.5 eV": 0.3}, "shares_at_the_fermi_level_percent": {"La 5d": 38, "Al 3p": 19, "Sn 5p": 18, "Cu 3d": 11, "La 4f": 4, "Sn 5s": 1, "the rest": 10}, "states_at_the_fermi_level_per_eV_per_atom_of_its_element": {"La 5d": 0.75, "La 4f": 0.078, "Cu 3d": 0.1, "Al 3p": 0.37, "Sn 5s": 0.025, "Sn 5p": 0.35}}, "ground_state": {"method": "r²SCAN", "program": "our DFT code", "energy_above_hull_meV_per_atom": 41, "magnetic_order": "none"}, "notes_on_the_results": {"notes": ["Within 1.5 eV of the Fermi level the density of states, per eV and atom and averaged over about 0.1 eV, is highest (0.84) at −0.80 eV. It stays above half of that from −2.18 to −0.12 eV, which reaches beyond those 1.5 eV. Within 1.5 eV of the Fermi level it is lowest (0.22) at +0.95 eV."]}, "run_times": {"this_property": ["Our DFT code, r²SCAN single point with density of states (10 atoms, 256 k-points, 1,575-point k-mesh for the density of states): 19 s on 16 vCPUs (AMD EPYC)."]}}